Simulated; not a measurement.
{"material": "amorphous Y₂O₃ on GaP", "family": "amorphous insulators on silicon, germanium and other cubic channels", "design": {"channel": "GaP", "host": "Y", "guest": null, "share": 0.2, "nitrogen": 0}, "what": "band alignment of amorphous Y₂O₃ and GaP(001), as the mean of 10 stacks", "method": "A stack is periodic, with two abrupt interfaces on GaP(001), and has no native oxide, interlayer, hydrogen or fixed charge. Both of the channel's faces end in Ga. The insulator has just enough extra anions to take the electrons of the faces' cut bonds. The insulator was melted and quenched between the faces by the learned potential PET-MAD, with every mass set to 25 u, under restraints that keep the channel whole, its back bonds free of anions, the anions apart and the film unpolarised. Then r²SCAN relaxed it for up to about eight steps at one k-point, with the channel's inner planes held, and lined up the two sides by the potentials at their atoms. The insulator's edges are medians over 6 cells of the glass alone, which PET-MAD quenched and r²SCAN relaxed. They are from PBE0 with 1/ε∞ of exact exchange, in one snapshot of PET-MAD's zero-point and 300 K vibrations. The channel's edges are HSE06's at r²SCAN's lattice, with the valence edge raised as spin–orbit coupling raises r²SCAN's. The code is our DFT code, but for the channel's lattice and spin–orbit shift and the glass's ε∞, which are VASP's. The optical permittivity is from r²SCAN in VASP.", "check_against_measurements": {"summary": "This method failed its check, against internal photoemission from one group on 12 channels and photoemission from seven groups on silicon. Between channels, a change in the insulator's conduction edge over the channel's valence edge was 0.68 eV off (root mean square), where 0.5 was allowed and predicting no change gives 0.70. A change of insulator was 0.69 eV off for electrons, against 0.64, and 0.87 for holes, against 0.92. Without silica, both were about twice as far off as predicting no change. Against internal photoemission, the conduction edges of insulators other than silica lay 0.5 eV too low on silicon, on average, and 0.5 eV too high on germanium. Barriers for holes were 0.7 eV too high on average, and Al₂O₃'s and HfO₂'s on silicon 0.9 to 2.3 eV too high. Nine of the alloy channels weren't compared, SiGe among them. The channel's gap, which the barrier for electrons subtracts, is unchecked, as are the density, the permittivity and the bonds.", "properties": {}}, "caveats": ["The potential feels no long-range field, and it sets where the ions near the interface end up, and so the interface's dipole. Melting eight pairs again in r²SCAN moved their mean barriers by up to 0.7 eV, and the standard errors leave that out.", "A stack has a gap if r²SCAN gives it over 0.3 eV at its one k-point. The others are averaged in, and the mean is unsound if they are the majority.", "By our own rule, a cell is partly crystallised if its cations' strongest Bragg peak is over half a perfect crystal's. Glassy ones have 0.15 to 0.4 of it, and some lie between.", "The hybrid's gaps of these glasses can miss those of real films by about 2 eV either way. Silica's is 9.9 eV against a measured 8.9 (Afanas'ev and Stesmans, 2000)."], "percent_of_stacks_with_a_gap": 100.0, "channel_gap_ev": 2.237, "values": {"electron_barrier_ev": 0.975, "hole_barrier_ev": 2.251, "insulator_gap_ev": 5.464, "density_g_cm3": 4.997, "optical_permittivity": 3.81}, "standard_errors_of_sampling": {"electron_barrier_ev": 0.124, "hole_barrier_ev": 0.112, "insulator_gap_ev": 0.091, "density_g_cm3": 0.03, "optical_permittivity": 0.018}, "standard_deviation_between_stacks_ev": 0.339, "with_the_glass_edges_from": {"r2scan": {"electron_barrier_ev": 0.312, "hole_barrier_ev": 1.211}, "hse06": {"electron_barrier_ev": 0.582, "hole_barrier_ev": 1.935}, "dielectric_dependent_pbe0_at_rest": {"electron_barrier_ev": 0.96, "hole_barrier_ev": 2.411}}, "partly_crystallised_but_counted_with_the_rest": {"stacks": "1 of 10", "cells_of_the_glass": "3 of 6"}, "definitions": "The barrier for holes is the channel's valence edge less the insulator's, and that for electrons is the insulator's conduction edge less the channel's. By our own rule, the glass's valence edge passes over one filled level for every 20 anions, which in oxides usually puts it 0.2 to 0.7 eV under the highest, and with nitrogen can put it further. Its conduction edge passes over up to as many empty levels that are spread over fewer than ten atoms.", "run_times": ["r²SCAN and HSE06 on the channel's crystal in our DFT code (8 atoms): 15 s on 16 vCPUs (AMD EPYC).", "melt, quench and vibrations of the glass with PET-MAD, 6 runs (100 atoms): 794 to 1,457 s each on 4 vCPUs (AMD EPYC, Intel Xeon).", "r²SCAN relaxation of the glass in our DFT code, 6 runs (100 atoms): 71 to 793 s each on 16 vCPUs (AMD EPYC, Intel Xeon).", "levels of the glass in our DFT code, once with HSE06 and twice with dielectric-dependent PBE0, 6 runs (100 atoms): 268 to 374 s each on 16 vCPUs (AMD EPYC, Intel Xeon).", "melt and quench of the insulator on the channel with PET-MAD, 10 runs (215 atoms): 525 to 1,135 s each on 16 vCPUs (AMD EPYC, Intel Xeon).", "r²SCAN relaxation of the stack in our DFT code, 10 runs (215 atoms): 149 to 387 s each on 16 vCPUs (AMD EPYC, Intel Xeon)."]}